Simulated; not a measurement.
{"formula": "Ca2CeThP4", "space_group": "P2/m", "property": "Bader charges", "method": {"name": "r²SCAN+rVV10, with Bader's analysis of the density", "program": "our DFT code", "known_error": "In our tests on over 100 crystals, our DFT code's and VASP's mean charges of an element differed by 0.01 e in the median, and by about 0.3 e at most, in perchlorates, where our DFT code's match a calculation with all the electrons."}, "notes": ["Sites are numbered by element in the order of the structure's list, and are given only where an element's atoms differ by 0.05 e or more.", "A Bader charge is not an oxidation state: in a salt it's usually smaller, and in an alloy it also counts how the atoms share the space.", "Our own script averages the atoms' charges, and gives any maximum of the density on a bond between two like atoms of a non-metal or metalloid to those atoms.", "The values leave out spin–orbit coupling.", "The remaining notes are on the crystal's structure and ground state.", "r²SCAN leaves the 4f electron of trivalent Ce at the Fermi level, which can make an insulator a metal. A partly filled 4f shell has several states in r²SCAN, and a calculation can end in one that is up to 0.1 eV per atom above the lowest."], "caution": "The crystal's structure or ground state is in some doubt; see the notes after the results.", "structure": {"cell": {"a": 7.091, "b": 4.159, "c": 7.199, "beta": 109.8}, "sites": [["Ca", "1a", 0, 0, 0], ["Ca", "1f", 0, 0.5, 0.5], ["Ce", "1e", 0.5, 0.5, 0], ["Th", "1g", 0.5, 0, 0.5], ["P", "2m", 0.2653, 0, 0.7588], ["P", "2n", 0.2618, 0.5, 0.2504]], "relaxed_in": "r²SCAN+rVV10", "starting_structure": "a calculated one from the Alexandria database"}, "values": {"mean_charges_e": {"Ca": 1.46, "Ce": 1.73, "Th": 2.08, "P": -1.68}, "charges_of_unlike_sites_e": {"P1": -1.65, "P2": -1.71}, "mean_basin_volumes_Å3": {"Ca": 14.0, "Ce": 19.7, "Th": 21.9, "P": 32.5}}, "ground_state": {"method": "r²SCAN+rVV10", "program": "our DFT code", "energy_above_hull_meV_per_atom": 2, "magnetic_order": "none"}, "notes_on_the_results": {"notes": ["The remaining notes are on the crystal's structure and ground state.", "At its size, the gap in r²SCAN+rVV10 is typically 20 to 40% too narrow, by our tests, and can be under half the real one.", "Its Ce comes out tetravalent, with no moment, which is doubtful in a compound without N, O, F or Cl: in our tests Ce was trivalent in all 30 such compounds that had a gap and a measured structure, though most of their formulas ask for that. So the real crystal, if it exists, may have moments on Ce, and then a narrower gap or none, whatever the method's usual error."]}, "run_times": {"this_property": ["Our DFT code, r²SCAN+rVV10 single point with Bader charges (8 atoms, 210 k-points): 69 s on 4 vCPUs (Intel Xeon)."]}}